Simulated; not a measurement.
{"material": "amorphous SiO₂/largely crystalline HfO₂ with an oxide layer of 50% In and 50% Ti", "family": "dipole layers between amorphous silica and largely crystalline hafnia", "design": {"dopant": "In", "codopant": "Ti", "share": 50}, "added_cations_1e14_per_cm2": {"In": 3.63, "Ti": 3.63}, "method": "Learned potentials made this structure. NEP89 quenched the two films, and PET-MAD relaxed them, and then, with every mass set to 25 u, melted the middle of the stack at 5000 K, held it at 3200 K for 4.5 ps, cooled it to 1400 K in 9 ps and then to 100 K, and relaxed it. r²SCAN at 500 eV (PAW, Γ point, dipole correction) then relaxed it for up to 12 steps, towards 0.12 eV/Å. Atoms tagged 0 stayed where the potentials put them, and those tagged 2 moved as one body. The undoped stacks' and crystalline oxides' values were calculated beforehand in the DFT code, with the same PAW files. A threshold shift is the vacuum step of a blank, which is the same stack with a layer of HfO₂, less this stack's.", "check_against_measurements": "This method missed its check: for six elements, differences between mean shifts were 0.32 V off, where 0.25 was allowed and predicting no change gives 0.44. That supports a large change's direction, and not its size. The other quantities are unchecked. No measured shift was compared for In. Measured with Ti alone, in other stacks: about +0.25 V for 1 nm of its oxide (Maeng et al., Applied Physics Letters 96, 082905, 2010).", "limits": "There is no silicon channel, gate metal or fixed charge, and the layer was put at the interface by hand. The potentials have no explicit long-range electrostatics. PET-MAD's energies favour large dipoles more than r²SCAN's do, so it probably exaggerates differences between layers. The slab's free faces can set its gap. The melt's height is fixed by an assumed volume for each oxide, which the added thickness mostly repeats.", "note": "This is one small glass. Its step scatters from glass to glass by 0.6 to 1.2 V, depending on the layer, so only the mean of many is a prediction. A state's shares are as the DFT code divides it among the atoms, and another division would give other shares.", "zero_of_the_shifts": "The blank only adds HfO₂ to HfO₂, which should shift nothing, yet its vacuum step lies 0.26 ± 0.05 V from that of the stack with no layer, for an unknown cause. So the zero of these shifts is unsure by about that much, and those from the blank were mostly more negative than the measured ones. This layer's mean shift is negative from the blank and positive from the stack with no layer, so the calculation doesn't show which way it moves a threshold.", "threshold_shift_of_all_cells_V": {"mean": -0.048, "standard_error": 0.059, "cells": 126, "mean_from_the_stack_with_no_layer": 0.223}, "r2SCAN": {"vacuum_step_hafnia_less_silica_eV": -1.707, "slab_gap_eV": 2.979, "highest_filled_state_shares": {"Si": 0.01, "O": 0.95, "Hf": 0.01, "In": 0.01, "Ti": 0.02}, "lowest_empty_state_shares": {"Si": 0.0, "O": 0.42, "Hf": 0.04, "In": 0.4, "Ti": 0.14}, "threshold_shift_V": 0.081, "largest_force_left_eV_per_angstrom": 0.05, "dopants": {"In": {"effective_coordination_number": 5.18, "oxygen_bond_angstrom": 2.166, "share_of_its_oxygens_on_Si": 0.16, "share_of_its_oxygens_on_Hf": 0.74}, "Ti": {"effective_coordination_number": 4.14, "oxygen_bond_angstrom": 1.845, "share_of_its_oxygens_on_Si": 0.41, "share_of_its_oxygens_on_Hf": 0.47}}, "Si_O_Si_bridges": 42, "oxygens_on_one_Si": 12, "O_O_bonds": 0}, "structure_from_the_learned_potentials": {"cell_angstrom": [10.5, 10.5, 29.0], "elements": "Si Si O O Si O O Si O Si Si Si O O O O Si Si O O O O Si O O O O O Si O Si O O O O O Si O Si O Si O O O O O O O O O Si O Si Si Si Si O Si O O O O O Si Si O O O O O O Si O O O O O O Hf O O O O O Hf O O Hf O Hf O O Hf O O O Hf Hf O Hf Hf O O Hf O O O O Hf Hf O Hf Hf Hf O O O O Hf O O O O O O O Hf O Hf Hf O O Hf O O O O Hf Hf Hf O Hf O O O O O In O O In In O Ti O O O Ti O Ti O O Ti In O O", "tags": "1001111011100101110100101010010110101001110001111110100011100001001110101122122121122222211111211212222112122221212111122211111121222121212111221111111111111111111111", "positions_angstrom": [[4.624, 2.685, 16.156], [10.06, 7.42, 6.293], [2.42, 7.739, 7.431], [3.658, 8.196, 9.782], [9.084, 9.992, 10.314], [0.73, 3.421, 9.528], [6.761, 5.65, 10.415], [6.4, 3.985, 6.839], [5.476, 0.64, 10.68], [4.155, 3.794, 11.634], [9.565, 9.404, 13.153], [7.18, 6.887, 5.987], [9.618, 8.591, 7.345], [4.019, 2.2, 11.979], [2.889, 2.609, 8.356], [2.513, 7.381, 11.924], [9.707, 1.972, 13.192], [7.424, 4.353, 9.682], [6.654, 5.325, 5.897], [9.962, 2.687, 11.772], [2.307, 5.9, 5.636], [6.117, 7.909, 5.256], [6.131, 6.021, 11.894], [0.992, 3.598, 6.83], [4.129, 4.148, 10.029], [8.722, 7.001, 5.427], [0.391, 5.175, 11.618], [6.251, 1.048, 8.403], [8.091, 9.01, 7.71], [5.396, 4.604, 12.293], [3.432, 8.661, 8.282], [2.506, 0.768, 10.478], [0.115, 2.752, 14.285], [0.709, 1.144, 8.277], [6.705, 2.974, 10.193], [4.889, 4.062, 7.409], [10.306, 3.916, 10.766], [2.571, 5.163, 8.11], [4.986, 8.916, 5.881], [0.28, 6.282, 18.244], [1.557, 0.18, 9.285], [0.282, 8.347, 13.412], [0.806, 8.001, 5.389], [0.138, 6.085, 7.054], [6.625, 2.439, 6.258], [8.509, 9.248, 14.359], [8.136, 1.993, 13.727], [5.097, 7.278, 11.728], [0.21, 9.97, 9.968], [8.955, 4.419, 10.092], [3.816, 8.187, 11.39], [2.778, 10.134, 8.274], [7.476, 2.238, 15.207], [1.266, 2.675, 8.164], [3.678, 4.028, 8.476], [6.469, 0.862, 6.778], [2.872, 4.508, 12.337], [3.953, 0.714, 11.268], [10.174, 0.427, 13.123], [7.447, 4.266, 8.039], [7.717, 10.283, 6.722], [4.834, 8.659, 7.487], [3.55, 8.438, 5.194], [6.708, 1.372, 9.924], [1.484, 5.181, 6.884], [7.299, 7.582, 7.472], [7.535, 0.896, 16.153], [8.11, 9.222, 9.28], [8.902, 9.189, 11.697], [5.354, 0.035, 5.854], [3.87, 9.72, 11.969], [2.321, 7.546, 5.817], [5.125, 7.89, 19.799], [0.248, 9.573, 18.203], [3.649, 4.362, 23.754], [6.094, 7.856, 23.802], [7.871, 0.772, 20.126], [6.414, 6.104, 21.99], [7.531, 0.856, 22.27], [0.38, 4.614, 16.404], [3.693, 6.101, 21.794], [2.424, 9.592, 14.764], [2.605, 7.852, 19.9], [8.948, 9.604, 21.793], [7.532, 4.355, 22.276], [8.902, 7.857, 23.751], [3.648, 0.857, 23.745], [2.283, 7.853, 22.272], [6.089, 0.852, 23.795], [1.263, 4.377, 18.489], [2.594, 0.853, 20.124], [4.204, 1.118, 16.133], [9.296, 9.611, 19.733], [5.14, 2.995, 17.731], [8.896, 0.858, 23.746], [7.606, 7.35, 16.219], [1.453, 7.967, 18.21], [10.196, 6.104, 23.379], [2.827, 5.727, 18.031], [2.283, 4.356, 22.276], [4.948, 9.602, 23.374], [6.413, 2.606, 21.988], [1.168, 9.605, 21.992], [9.129, 2.607, 19.723], [2.746, 7.799, 16.525], [6.093, 4.351, 23.806], [7.688, 2.649, 18.336], [8.942, 2.61, 21.794], [4.945, 6.103, 23.382], [2.279, 0.856, 22.274], [3.692, 2.612, 21.795], [9.342, 6.186, 19.799], [7.534, 7.854, 22.275], [3.882, 2.598, 19.626], [1.164, 6.104, 21.985], [0.061, 8.016, 16.153], [5.105, 4.306, 19.932], [7.797, 7.81, 20.031], [1.202, 0.939, 18.318], [8.9, 4.362, 23.752], [3.696, 9.602, 21.789], [1.162, 2.605, 21.984], [8.096, 9.48, 18.028], [2.762, 9.902, 17.996], [2.556, 4.376, 20.153], [10.34, 4.391, 19.956], [3.951, 9.646, 16.081], [5.089, 0.922, 19.529], [10.195, 9.604, 23.381], [4.034, 6.095, 19.643], [0.844, 7.852, 23.802], [0.839, 0.856, 23.803], [4.945, 2.605, 23.38], [5.527, 6.082, 18.104], [0.843, 4.352, 23.802], [7.8, 4.379, 20.21], [3.652, 7.855, 23.744], [4.03, 9.668, 19.602], [10.194, 2.605, 23.378], [6.653, 7.79, 18.306], [10.475, 2.747, 18.106], [6.598, 4.351, 18.562], [6.419, 9.603, 21.982], [8.942, 6.106, 21.793], [5.984, 2.838, 15.229], [5.242, 6.265, 15.173], [3.509, 3.736, 15.724], [9.417, 6.222, 16.48], [5.413, 8.912, 14.981], [8.485, 3.37, 15.883], [3.43, 5.764, 15.941], [6.711, 0.754, 18.171], [1.934, 6.316, 14.408], [10.238, 2.895, 16.055], [7.068, 6.554, 13.107], [10.372, 0.917, 19.844], [2.456, 2.63, 18.199], [1.783, 5.868, 12.567], [8.132, 5.843, 18.163], [1.43, 8.126, 14.824], [10.371, 7.914, 20.039], [5.398, 9.404, 17.81], [6.449, 7.424, 14.703], [9.176, 9.888, 16.203], [8.234, 0.912, 10.345], [0.127, 0.986, 16.436]]}, "structure_after_r2SCAN": {"cell_angstrom": [10.5, 10.5, 29.0], "elements": "Si Si O O Si O O Si O Si Si Si O O O O Si Si O O O O Si O O O O O Si O Si O O O O O Si O Si O Si O O O O O O O O O Si O Si Si Si Si O Si O O O O O Si Si O O O O O O Si O O O O O O Hf O O O O O Hf O O Hf O Hf O O Hf O O O Hf Hf O Hf Hf O O Hf O O O O Hf Hf O Hf Hf Hf O O O O Hf O O O O O O O Hf O Hf Hf O O Hf O O O O Hf Hf Hf O Hf O O O O O In O O In In O Ti O O O Ti O Ti O O Ti In O O", "tags": "1001111011100101110100101010010110101001110001111110100011100001001110101122122121122222211111211212222112122221212111122211111121222121212111221111111111111111111111", "positions_angstrom": [[4.715, 2.533, 16.076], [10.06, 7.42, 6.293], [2.42, 7.739, 7.431], [3.667, 8.174, 9.773], [9.083, 9.949, 10.313], [0.74, 3.433, 9.519], [6.746, 5.608, 10.386], [6.4, 3.985, 6.839], [5.464, 0.586, 10.668], [4.163, 3.749, 11.614], [9.626, 9.27, 13.097], [7.18, 6.887, 5.987], [9.618, 8.591, 7.345], [4.028, 2.159, 11.966], [2.889, 2.609, 8.356], [2.516, 7.336, 11.901], [9.796, 1.822, 13.13], [7.414, 4.304, 9.677], [6.654, 5.325, 5.897], [10.042, 2.566, 11.726], [2.307, 5.9, 5.636], [6.117, 7.909, 5.256], [6.128, 5.968, 11.863], [0.992, 3.598, 6.83], [4.144, 4.128, 10.021], [8.722, 7.001, 5.427], [0.35, 5.108, 11.648], [6.251, 1.048, 8.403], [8.091, 9.01, 7.71], [5.399, 4.554, 12.284], [3.432, 8.661, 8.282], [2.497, 0.735, 10.485], [0.207, 2.581, 14.233], [0.709, 1.144, 8.277], [6.684, 2.932, 10.188], [4.889, 4.062, 7.409], [10.304, 3.849, 10.77], [2.571, 5.163, 8.11], [4.986, 8.916, 5.881], [0.389, 6.127, 18.179], [1.549, 0.169, 9.28], [0.324, 8.196, 13.376], [0.806, 8.001, 5.389], [0.138, 6.085, 7.054], [6.625, 2.439, 6.258], [8.569, 9.129, 14.3], [8.225, 1.826, 13.654], [5.095, 7.226, 11.719], [0.202, 9.955, 9.949], [8.932, 4.326, 10.129], [3.822, 8.144, 11.376], [2.778, 10.134, 8.274], [7.551, 2.059, 15.127], [1.266, 2.675, 8.164], [3.678, 4.028, 8.476], [6.469, 0.862, 6.778], [2.864, 4.456, 12.29], [3.948, 0.669, 11.266], [10.265, 0.279, 13.043], [7.447, 4.266, 8.039], [7.717, 10.283, 6.722], [4.834, 8.659, 7.487], [3.55, 8.438, 5.194], [6.701, 1.329, 9.932], [1.484, 5.181, 6.884], [7.299, 7.582, 7.472], [7.585, 0.72, 16.074], [8.096, 9.21, 9.274], [8.937, 9.069, 11.654], [5.354, 0.035, 5.854], [3.868, 9.673, 11.968], [2.321, 7.546, 5.817], [5.23, 7.745, 19.737], [0.352, 9.427, 18.162], [3.761, 4.205, 23.688], [6.206, 7.699, 23.735], [7.97, 0.615, 20.061], [6.526, 5.947, 21.923], [7.643, 0.699, 22.203], [0.457, 4.458, 16.345], [3.805, 5.944, 21.727], [2.454, 9.492, 14.756], [2.711, 7.692, 19.832], [9.06, 9.447, 21.726], [7.644, 4.198, 22.209], [9.014, 7.7, 23.684], [3.76, 0.7, 23.678], [2.395, 7.696, 22.205], [6.201, 0.695, 23.728], [1.369, 4.223, 18.43], [2.692, 0.691, 20.06], [4.297, 0.966, 16.078], [9.4, 9.457, 19.673], [5.251, 2.847, 17.642], [9.008, 0.701, 23.68], [7.682, 7.241, 16.177], [1.545, 7.82, 18.153], [10.308, 5.947, 23.312], [2.942, 5.559, 17.962], [2.395, 4.198, 22.209], [5.06, 9.445, 23.307], [6.525, 2.449, 21.921], [1.28, 9.448, 21.925], [9.239, 2.459, 19.658], [2.829, 7.642, 16.455], [6.205, 4.194, 23.739], [7.796, 2.487, 18.276], [9.054, 2.452, 21.727], [5.057, 5.946, 23.315], [2.391, 0.699, 22.208], [3.804, 2.455, 21.728], [9.446, 6.028, 19.731], [7.646, 7.697, 22.209], [3.987, 2.445, 19.558], [1.276, 5.947, 21.918], [0.134, 7.887, 16.119], [5.216, 4.138, 19.861], [7.903, 7.643, 19.961], [1.298, 0.786, 18.269], [9.012, 4.205, 23.685], [3.808, 9.445, 21.722], [1.274, 2.448, 21.918], [8.192, 9.332, 17.975], [2.856, 9.742, 17.934], [2.666, 4.224, 20.085], [10.454, 4.24, 19.899], [4.02, 9.502, 16.031], [5.185, 0.77, 19.462], [10.307, 9.446, 23.314], [4.145, 5.935, 19.575], [0.956, 7.695, 23.735], [0.951, 0.699, 23.736], [5.057, 2.448, 23.314], [5.638, 5.931, 18.064], [0.955, 4.195, 23.735], [7.908, 4.233, 20.135], [3.764, 7.698, 23.677], [4.125, 9.512, 19.541], [10.306, 2.448, 23.312], [6.75, 7.647, 18.243], [10.589, 2.596, 18.053], [6.706, 4.198, 18.491], [6.531, 9.446, 21.915], [9.054, 5.949, 21.726], [6.063, 2.668, 15.128], [5.337, 6.083, 15.158], [3.592, 3.574, 15.641], [9.511, 6.077, 16.406], [5.445, 8.748, 14.905], [8.567, 3.172, 15.816], [3.489, 5.6, 15.865], [6.799, 0.608, 18.096], [1.98, 6.188, 14.371], [10.325, 2.733, 15.993], [7.104, 6.478, 13.05], [10.47, 0.768, 19.791], [2.567, 2.468, 18.136], [1.778, 5.813, 12.529], [8.245, 5.674, 18.08], [1.496, 8.007, 14.783], [10.478, 7.757, 19.974], [5.484, 9.252, 17.746], [6.505, 7.277, 14.672], [9.243, 9.727, 16.144], [8.214, 0.859, 10.391], [0.172, 0.827, 16.399]]}, "run_times": ["melt and quench of 2 cells with the learned potential PET-MAD, 64 runs (166 atoms): 2,006 to 6,057 s each on 4 vCPUs (AMD EPYC, Intel Xeon).", "r²SCAN relaxation, 127 runs (166 atoms): 87 to 971 s each on 16 vCPUs (AMD EPYC, Intel Xeon).", "HSE06 single point, 4 runs (166 atoms): 554 to 1,938 s each on 16 vCPUs (AMD EPYC, Intel Xeon)."]}